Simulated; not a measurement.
{"formula": "C10H9N3O3", "space_group": "P-1", "property": "refractive index and optical absorption", "method": {"name": "r²SCAN+rVV10 by independent particles, moved to HSE06's gap, without excitons, local fields, phonons or spin–orbit coupling", "program": "dft", "known_error": "In our tests on three crystals of molecules or rare-gas atoms the refractive index was 6 to 9% too high, partly because their relaxed cells are denser than the measured ones."}, "notes": ["Local fields, which are strong in a molecule or a molecular ion, would lower the index most along its bonds, and can halve the birefringence, though they hardly changed a carbonate's.", "The onsets rest on HSE06's gap, which is too narrow in such crystals, and leave out excitons, which lower a real edge and so take back much of that error, or reverse it. In our two tests, that gap lay 0.3 and 0.4 eV above the measured edge of absorption.", "Coordinates of k are in the reciprocal axes of the conventional cell.", "The remaining notes are on the crystal's structure and ground state.", "In a crystal of molecules, the gap in r²SCAN+rVV10 was typically 35 to 45% narrower than by G₀W₀ in our tests."], "values": {"refractive_index_at_long_wavelengths": 1.84, "electronic_permittivity": 3.39, "refractive_index_at_589_nm": 1.91, "refractive_index_at_589_nm_by_polarisation": {"at 36° from c": 1.53, "at 29° from a": 1.93, "at 31° from b": 2.2}, "birefringence_at_long_wavelengths": 0.569, "birefringence_at_589_nm": 0.67, "abbe_number": 16, "onset_of_direct_absorption_at_1_per_μm_eV": 4.03, "onset_above_band_gap_eV": 0.02, "onset_of_direct_absorption_at_10_per_μm_eV": 4.05, "direct_absorption_at_589_nm_per_μm": 0, "efficiency_of_an_ideal_solar_cell_0.5_μm_thick_by_direct_absorption_percent": 0.0}, "structure": {"cell": {"a": 5.383, "b": 6.499, "c": 13.021, "alpha": 90.7, "beta": 84.45, "gamma": 76.42}, "sites": [["C", "2i", 0.0063, 0.242, 0.4227], ["C", "2i", 0.0133, 0.4372, 0.3674], ["C", "2i", 0.0348, 0.7967, 0.2581], ["C", "2i", 0.166, 0.2039, 0.0984], ["C", "2i", 0.192, 0.2115, 0.6823], ["C", "2i", 0.2015, 0.3922, 0.6282], ["C", "2i", 0.2408, 0.4504, 0.3097], ["C", "2i", 0.2518, 0.6293, 0.2548], ["C", "2i", 0.256, 0.0143, 0.1425], ["C", "2i", 0.3062, 0.3276, 0.0286], ["H", "2i", 0.2032, 0.8967, 0.4881], ["H", "2i", 0.2074, 0.4617, 0.9], ["H", "2i", 0.2582, 0.493, 0.0569], ["H", "2i", 0.3577, 0.0786, 0.6782], ["H", "2i", 0.3763, 0.4005, 0.5815], ["H", "2i", 0.4087, 0.3195, 0.3073], ["H", "2i", 0.4283, 0.637, 0.2093], ["H", "2i", 0.4461, 0.9105, 0.1377], ["H", "2i", 0.5129, 0.2642, 0.0313], ["O", "2i", 0.1984, 0.0932, 0.4211], ["O", "2i", 0.2169, 0.7613, 0.5278], ["O", "2i", 0.2393, 0.3165, 0.9258], ["N", "2i", 0.048, 0.9757, 0.1993], ["N", "2i", 0.0892, 0.7295, 0.8696], ["N", "2i", 0.162, 0.8662, 0.8087]], "relaxed_in": "r²SCAN+rVV10", "starting_structure": "a measured one from the Crystallography Open Database"}, "ground_state": {"method": "r²SCAN+rVV10", "program": "dft", "energy_above_hull_meV_per_atom": 261, "magnetic_order": "none"}, "notes_on_the_results": {"notes": ["Every transition is moved up by 0.74 eV, which makes the least direct gap 4.03 eV, as in HSE06. The band gap in HSE06 is 4.01 eV, and without phonons nothing is absorbed between the two.", "The transition across r²SCAN+rVV10's least direct gap, at the zone-boundary point k = (0.5, 0, 0.5), is allowed: its Kane energy 2|p|²/m is 2.09 eV, as a mean over polarisations.", "Some polarisation reaches 1 per μm at 4.03 eV, and at 4.15 eV all of them do, a spread of 0.12 eV. The first polarisation lies at 30° from b and the last at 36° from a, 90° apart.", "Up to 11 eV, the mean ε₂, smoothed by 0.1 eV, has peaks of 5.4 at 4.3 eV, 3.0 at 6.1 eV, 1.9 at 7.6 eV and 1.0 at 9.5 eV."]}, "run_times": {"this_property": ["HSE06 single point with band energies (50 atoms, 12 k-points, bands at 7 k-points): 24 s on 16 vCPUs (AMD EPYC).", "r²SCAN+rVV10 single point with independent-particle optics (50 atoms, 48 k-points, 24-point k-mesh for the optics, 195 bands, k·p interpolation between the k-points): 39 s on 16 vCPUs (Intel Xeon).", "r²SCAN+rVV10 single point with independent-particle optics (50 atoms, 48 k-points, 1 k-point for the optics, 68 empty bands): 18 s on 16 vCPUs (AMD EPYC).", "Together these used 22 vCPU-minutes."]}}